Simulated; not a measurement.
{"formula": "ScMoSi", "space_group": "Pnma", "property": "orbital make-up of the electronic states", "method": {"name": "r²SCAN, with Löwdin's projections of the states", "program": "our DFT code", "known_error": "In our tests on 61 crystals, our DFT code and VASP agreed within 0.05 eV on a centre and 1 point on a share nine times in ten, but another choice of orbitals often changes a share by 10 to 60% of itself, and typically moves a centre by 0.1 eV, or by 0.3 for an early metal's d and 0.7 for a metal's p."}, "notes": ["Our DFT code projects the states on free atoms' orbitals, made orthogonal by Löwdin's method, and our own script averages over energy, so counts and shares are approximate.", "A shell's centre is the mean energy of the middle 80% of its filled states, over all its element's atoms, and its marks are the means around their 10% and 90% points. Its count includes its share of the bonds, so a formally empty shell has one too.", "Energies are from the Fermi level, and states are counted down to −17 eV. A shell may have gaps between its marks, so its centre is a mean and needn't be a level. Weight in a distant band can pull a mark far out, and the centre too.", "Densities of states are of both spins, and are converged to about 5%, except beside narrow peaks and in dips. Those at the Fermi level are averaged over about 0.1 eV, so beside a steep edge they take in its tail.", "The rest of the states lies in shells that aren't named, such as most elements' outer s, or in no orbital, as between the atoms. Most metals' empty p shells aren't projected on, so their neighbours' counts and shares take in part of that weight.", "The d shell of Sc is wide enough to take in part of the neighbours' states, so its weight in the filled states and at the Fermi level can be too high."], "structure": {"cell": {"a": 7.044, "b": 3.514, "c": 8.182}, "sites": [["Sc", "4c", 0.0442, 0.25, 0.1656], ["Mo", "4c", 0.1253, 0.25, 0.5588], ["Si", "4c", 0.2571, 0.25, 0.8627]], "relaxed_in": "r²SCAN", "starting_structure": "a calculated one from the Open Quantum Materials Database"}, "values": {"filled_shells": {"Sc 3d": {"electrons_per_atom": 1.9, "centre_eV": -1.61, "lower_mark_eV": -5.3, "upper_mark_eV": -0.3}, "Mo 4d": {"electrons_per_atom": 5.4, "centre_eV": -2.13, "lower_mark_eV": -4.7, "upper_mark_eV": -0.6}, "Si 3p": {"electrons_per_atom": 3.0, "centre_eV": -2.83, "lower_mark_eV": -4.5, "upper_mark_eV": -0.9}}, "states_at_the_fermi_level_per_eV_per_atom": 0.5, "mean_states_per_eV_per_atom_in_ranges_from_the_fermi_level": {"−1.5 to 0 eV": 0.87, "−0.3 to 0 eV": 0.59, "0 to 0.3 eV": 0.39, "0 to 1.5 eV": 0.48}, "shares_at_the_fermi_level_percent": {"Mo 4d": 47, "Sc 3d": 38, "Si 3p": 8, "the rest": 7}, "states_at_the_fermi_level_per_eV_per_atom_of_its_element": {"Sc 3d": 0.57, "Mo 4d": 0.7, "Si 3p": 0.11}}, "ground_state": {"method": "r²SCAN", "program": "our DFT code", "energy_above_hull_meV_per_atom": 0, "magnetic_order": "none"}, "notes_on_the_results": {"notes": ["Within 1.5 eV of the Fermi level the density of states, per eV and atom and averaged over about 0.1 eV, is highest (1.09) at −0.70 eV. Within 1.5 eV of the Fermi level it is lowest (0.21) at +0.50 eV."]}, "run_times": {"this_property": ["Our DFT code, r²SCAN single point with density of states (12 atoms, 250 k-points, 1,520-point k-mesh for the density of states): 32 s on 16 vCPUs (AMD EPYC)."]}}